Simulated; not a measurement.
{"title": "On bare hexagonal La₂O₃(0001), one La atom takes 3 Cl and then 1 TMEDA", "sort": "ligand addition", "process": "A model of a step in thermal atomic layer etching. Materials and reagents are varied systematically, so this pair needn't be a known or workable etch.", "surface": "bare hexagonal La₂O₃(0001). The reacting atom is one of the top La atoms, chosen for its low coordination. It starts with 6 O as neighbours.", "notation": "Each energy is that of its equation's right side less the left, so it's negative where energy is released. What isn't in square brackets is a gas. TMEDA is tetramethylethylenediamine.", "series": [{"series": "On oxides, a metal atom takes 3 Cl and then 1 TMEDA", "what_changes": "the surface", "here": "bare hexagonal La₂O₃(0001)"}, {"series": "On bare hexagonal La₂O₃(0001), one La atom takes 3 Cl and then 1 of a neutral base", "what_changes": "the ligand", "here": "TMEDA"}], "method": {"slab": "The slab was cut from the bulk crystal, with 2 layers of five planes, of which the lowest is held. Its back is bare and relaxed. For this record DFT relaxed all but the 45 held atoms of the slab's 90 (La₃₆O₅₄), in a periodic cell of 11.79 by 11.79 Å at 120° (1.20 nm²) that is 30 Å high.", "dft": "Plane-wave PAW DFT in our DFT code, with a cutoff of 570 eV (around which the plane waves fade out), a 2×2 mesh of k-points shifted from Γ by 0.5 and 0.5 of a step, Gaussian smearing of 0.02 eV and a dipole correction. Each gas is one molecule in a box, at the same cutoff. Structures were converged on r²SCAN+rVV10's own forces, to 0.03 eV/Å unless a doubt says otherwise, by our optimiser, in which a learned potential only chooses the next point. Each energy is then a single point with a search for lower electronic states, magnetic ones included. The values in HSE06-D3(BJ), rev-vdW-DF2, RPBE and ωB97M-V are such single points on r²SCAN+rVV10's structures, and not those methods' own minima or saddles. RPBE has no dispersion term, so can put a state that dispersion binds, as it does a large adsorbed molecule, far too high.", "search": "Each changed surface was searched with the potential PET-MAD-S 1.6, learned from r²SCAN without spin, with D3(BJ) added, in 480 to 816 relaxations from random starts, short hot dynamics, ligands placed anew, hops of anions and hops of protons. Only forms in which every ligand is whole and bonded to the reacting atom, and no other metal atom has moved by over 1.6 Å, were counted. Those counts include a deeper search, from new starts and with more moves of anions, for the surface with 3 Cl on its La atom and 3 H on its O atoms and the surface without its La atom and with 3 H in its place. Some of its starts had the Cl and OH where other ligands' searches had put them. The vacancy was also searched without the limit on moves, which gained 0.1 eV at most. Molecules' shapes and spins were searched with the learned potential OrbMol-v2. DFT relaxed the lowest one or few of each, and its own lowest is given. A lower form may exist.", "crystal": "The bulk crystal is La₂O₃ in the space group P-3m1, relaxed in r²SCAN+rVV10, with a 6×6×3 mesh of k-points."}, "known_errors": ["This sort of step hasn't been checked against measurements on surfaces.", "A search with twice the effort and another seed led DFT to a form of one of the changed surfaces over 0.1 eV lower in 11 of 46 repeated cases (by up to 1.33 eV). Those repeats were made without any deeper search. On halides, slabs with 1.5 to 2.1 times the atoms changed 12 cases' energies by 0.076 eV on average (2.1% of their mean size), and by at most 0.22. VASP, on the same structures and where it found the same total moments, changed 26 cases' energies by 0.035 eV on average (1.3% of their mean size), and by at most 0.18. A finer k-mesh changed 24 cases' energies by 0.007 eV on average (0.2% of their mean size), and by at most 0.08.", "With two or more ligands on the atom, one search alone can miss a far lower form. ", "Molecules and crystals passed our check of the changes between like cases, against measured or tabulated enthalpies, which include the vibrations that these energies lack. r²SCAN+rVV10's mean errors, with their shares of the enthalpies' mean size, were 0.17 eV (5%) for 19 sublimations of halides, 0.10 eV (9%) for 13 gaseous dimers and adducts, 0.31 eV (33%) for 9 gas reactions that each exchange two to four F for Cl (half of it from InF₃ alone) and 0.33 eV (35%) for 4 reactions that form gaseous acetylacetonates. In the first two groups its values mostly lie above the enthalpies. On r²SCAN+rVV10's structures the four shares were 4, 8, 50 and 52% in HSE06-D3(BJ); 11, 10, 39 and 46% in rev-vdW-DF2; 43, 42, 41 and 53% in RPBE; 4, 5, 35 and 24% in ωB97M-V.", "Energies are electronic ones, extrapolated to no smearing, with no zero-point, thermal or entropy terms and no spin–orbit coupling. They hold for this slab and coverage, and the slab's size wasn't varied for this case.", "These are differences between minima. No barrier was calculated, nor any decomposition of the ligands, and each gas is the one written molecule, though some would condense or form larger ones."], "values": [{"quantity": "energy of the whole removal from this site", "definition": "[the starting surface] + 3 HCl + TMEDA → [the surface without its La atom and with 3 H in its place] + LaCl₃(TMEDA)", "eV": {"r²SCAN+rVV10": -3.23, "HSE06-D3(BJ)": -3.19, "rev-vdW-DF2": -2.94, "RPBE": -3.03, "ωB97M-V": -3.23}, "agreement": "The 4 methods with dispersion agree on the sign, and span 0.29 eV, or 9% of r²SCAN+rVV10's value. RPBE, without dispersion, has the same sign as r²SCAN+rVV10."}, {"quantity": "energy of the whole removal from the bulk crystal", "definition": "[one La atom's share of the bulk crystal] + 3 HCl + TMEDA → LaCl₃(TMEDA) + 1.5 H₂O", "eV": {"r²SCAN+rVV10": -1.7, "HSE06-D3(BJ)": -1.62, "rev-vdW-DF2": -1.55, "RPBE": -1.93, "ωB97M-V": -1.66}, "agreement": "The 4 methods with dispersion agree on the sign, and span 0.15 eV, or 9% of r²SCAN+rVV10's value. RPBE, without dispersion, has the same sign as r²SCAN+rVV10."}], "notes": ["In 144 relaxations, from the site as it was prepared, the potential found no minimum for the La atom with 3 Cl and 1 TMEDA on it, or for a state on the way to it. Most often a ligand was no longer bonded to the reacting atom. So the values that need it aren't given.", "In the search for the surface with 3 Cl on its La atom and 3 H on its O atoms, the learned potential met a form 0.15 eV below its own lowest, in which a ligand was no longer bonded to the reacting atom, and which DFT didn't calculate. That form was passed over, so the state may be metastable.", "With 3 Cl, 1 of the surface's own O has changed site. That state's energy includes this, on which the methods can differ much."], "states": {"about": "All of these are r²SCAN+rVV10's, unless a key names another method. An atom's number is its place in the cell, and a bonded neighbour is any atom within about 1.3 times the sum of the covalent radii. A slab's gap and edges are those of the whole thin slab at its k-points, surface states and underside included, so they aren't the material's own. Those points omit Γ, so they can overstate even the slab's gap, and serve only to compare states. Where a molecule has no bound empty level, its LUMO is a state of its box. The dipole is the whole cell's, and is positive where its positive end is on top. Numbers differ from state to state. Positions are those of the reacting atom, its ligands and their bonded neighbours, or of the atoms around a vacancy, with the vacuum along +z.", "each": [{"state": "the starting surface", "formula": "La₃₆O₅₄", "bonded_neighbours_Å": {"La78": "O87 2.35, O90 2.35, O86 2.35, O69 2.72, O70 2.72, O72 2.72"}, "bonds_that_tie_it_to_the_surface_Å": {"La78": [2.35, 2.35, 2.35, 2.72, 2.72, 2.72]}, "bader_charges_e": {"La78": 2.09}, "gap_eV": {"r²SCAN+rVV10": 4.45, "HSE06-D3(BJ)": 5.39}, "band_edges_from_the_vacuum_eV": {"r²SCAN+rVV10": {"highest_filled": -5.74, "lowest_empty": -1.29}, "HSE06-D3(BJ)": {"highest_filled": -6.37, "lowest_empty": -0.98}}, "dipole_e_Å": 0.01, "positions_Å": "O69 0.00 6.80 14.16; O70 1.96 10.20 14.16; O72 3.92 6.80 14.16; La78 1.96 7.94 15.67; O86 1.96 5.67 16.27; O87 0.00 9.07 16.27; O90 3.92 9.07 16.27"}, {"state": "the surface with 3 Cl on its La atom and 3 H on its O atoms", "formula": "La₃₆H₃O₅₄Cl₃", "other_starts_relaxed_by_dft_lie_higher_by_eV": [0.1, 0.12, 0.2, 0.24, 0.24, 0.32], "bonded_neighbours_Å": {"La78": "O86 2.33, O72 2.35, O69 2.46, O87 2.63, O70 2.98, Cl96 3.00, Cl92 3.13, Cl94 3.20", "H91": "O87 0.96", "H93": "O90 0.96", "H95": "O88 0.97"}, "bonds_that_tie_it_to_the_surface_Å": {"La78": [2.33, 2.35, 2.46, 2.63, 2.98]}, "ligands'_bonds_to_metal_atoms_Å": ["Cl: Cl92–La74 2.87, Cl92–La75 3.14, Cl92–La78 3.13", "Cl: Cl94–La77 2.92, Cl94–La78 3.20, Cl94–La81 3.02", "Cl: Cl96–La78 3.00, Cl96–La79 2.93"], "rise_from_its_starting_place_Å": 0.26, "bader_charges_e": {"La78": 2.12, "Cl92": -0.77, "Cl94": -0.77, "Cl96": -0.78, "sum over the ligands": -2.33}, "gap_eV": {"r²SCAN+rVV10": 4.1, "HSE06-D3(BJ)": 5.15}, "dipole_e_Å": -0.53}, {"state": "TMEDA", "formula": "C₆H₁₆N₂", "bader_charges_e": {"N6": -1.03}}, {"state": "the surface without its La atom and with 3 H in its place", "formula": "La₃₅H₃O₅₄", "other_starts_relaxed_by_dft_lie_higher_by_eV": [0.25, 0.39, 0.44], "bonded_neighbours_Å": {"H90": "O85 0.96", "H91": "O86 0.96", "H92": "O89 0.96", "O85": "H90 0.96, La77 2.44, La74 2.44", "O86": "H91 0.96, La76 2.44, La75 2.45", "O89": "H92 0.96, La78 2.44, La80 2.45", "O70": "La61 2.47, La78 2.58, La76 2.59, La63 2.83, La60 2.84", "O72": "La62 2.45, La80 2.49, La77 2.66, La63 2.74, La59 2.90", "O69": "La56 2.45, La75 2.50, La74 2.65, La60 2.75, La59 2.90"}, "gap_eV": {"r²SCAN+rVV10": 4.36, "HSE06-D3(BJ)": 5.16}, "dipole_e_Å": 0.13, "positions_Å": "O69 -0.36 6.74 14.15; O70 1.97 10.51 14.17; O72 4.28 6.75 14.15; O85 1.96 5.69 15.98; O86 -0.29 9.24 16.77; O89 4.24 9.26 16.80; H90 1.97 6.66 15.94; H91 0.30 8.89 17.44; H92 3.72 8.95 17.55"}, {"state": "LaCl₃(TMEDA)", "formula": "LaC₆H₁₆N₂Cl₃", "bonded_neighbours_Å": {"La1": "Cl4 2.64, Cl3 2.65, Cl2 2.65, N5 2.69, N10 2.73"}, "bader_charges_e": {"La1": 2.07, "Cl2": -0.74, "Cl3": -0.73, "Cl4": -0.73, "N5": -1.08, "N10": -1.08}, "homo_lumo_gap_eV": {"r²SCAN+rVV10": 5.14, "HSE06-D3(BJ)": 6.43}, "positions_Å": "La1 8.15 8.27 10.08; Cl2 6.47 7.68 8.11; Cl3 8.25 10.84 10.71; Cl4 7.85 6.56 12.06; N5 10.73 8.12 10.84; C6 11.17 6.72 10.93; C7 10.85 8.75 12.17; C8 11.50 8.89 9.85; C9 11.35 8.33 8.45; N10 9.94 8.29 8.01; C11 9.54 9.60 7.47; C12 9.77 7.26 6.97; H13 10.65 6.24 11.75; H14 10.93 6.18 10.02; H15 12.26 6.67 11.09; H16 10.52 9.79 12.10; H17 11.89 8.72 12.52; H18 10.22 8.22 12.88; H19 12.57 8.89 10.12; H20 11.15 9.92 9.90; H21 11.96 8.92 7.76; H22 11.74 7.31 8.42; H23 8.48 9.57 7.20; H24 9.69 10.38 8.21; H25 10.13 9.84 6.57; H26 8.74 7.27 6.63; H27 10.44 7.45 6.12; H28 9.99 6.28 7.38"}, {"state": "HCl", "formula": "HCl", "bonded_neighbours_Å": {"H1": "Cl2 1.28"}, "bader_charges_e": {"H1": 0.29, "Cl2": -0.29}}, {"state": "H₂O", "formula": "H₂O", "bonded_neighbours_Å": {"H1": "O2 0.96"}, "bader_charges_e": {"H1": 0.57, "O2": -1.14}}]}, "run_times": ["r²SCAN+rVV10 relaxation in our DFT code, with the learned potential PET-MAD choosing the steps, 16 runs (90 to 96 atoms): 78 to 392 s each on 16 vCPUs (AMD EPYC, Intel Xeon).", "r²SCAN+rVV10 single point in our DFT code, with a search for lower electronic states, 16 runs (90 to 96 atoms): 146 to 457 s each on 16 vCPUs (AMD EPYC, Intel Xeon).", "search for low forms with the learned potential PET-MAD and D3(BJ), 19 runs (90 to 109 atoms): 793 to 4,721 s each on 16 vCPUs (AMD EPYC, Intel Xeon).", "search for low forms with the learned potential PET-MAD and D3(BJ) (90 atoms): 1,950 s on 32 vCPUs (AMD EPYC).", "rev-vdW-DF2 single point in our DFT code, with a search for lower electronic states, 4 runs (90 to 96 atoms): 117 to 187 s each on 16 vCPUs (AMD EPYC).", "RPBE single point in our DFT code, with a search for lower electronic states, 4 runs (90 to 96 atoms): 108 to 162 s each on 16 vCPUs (AMD EPYC).", "HSE06-D3(BJ) single point in our DFT code, with a search for lower electronic states, 3 runs (90 to 92 atoms): 26 to 36 s each on one H200.", "ωB97M-V single point in our DFT code, with a search for lower electronic states, 2 runs (90 to 92 atoms): 84 to 90 s each on one H200.", "a run of our DFT code that needed more memory, 3 runs (92 to 96 atoms): 259 to 2,045 s each on 16 vCPUs (AMD EPYC, Intel Xeon).", "HSE06-D3(BJ) single point in our DFT code, with a search for lower electronic states (96 atoms): 1,262 s on 32 vCPUs (AMD EPYC 9755).", "ωB97M-V single point in our DFT code, with a search for lower electronic states (96 atoms): 1,636 s on 32 vCPUs (AMD EPYC).", "search for a molecule's low forms with the learned potential OrbMol-v2, 4 runs (2 to 28 atoms): 8 to 61 s each on 8 vCPUs (AMD EPYC, Intel Xeon).", "r²SCAN+rVV10 relaxation of a molecule in our DFT code, with the learned potential OrbMol-v2 choosing the steps, 4 runs (2 to 28 atoms): 13 to 125 s each on 16 vCPUs (AMD EPYC, Intel Xeon).", "r²SCAN+rVV10 single point of a molecule in our DFT code, with a search for lower electronic states, 3 runs (2 to 24 atoms): 32 to 62 s each on 8 vCPUs (AMD EPYC).", "rev-vdW-DF2 single point of a molecule in our DFT code, with a search for lower electronic states, 3 runs (2 to 24 atoms): 18 to 32 s each on 8 vCPUs (AMD EPYC).", "RPBE single point of a molecule in our DFT code, with a search for lower electronic states, 3 runs (2 to 24 atoms): 9 to 18 s each on 8 vCPUs (AMD EPYC).", "HSE06-D3(BJ) single point of a molecule in our DFT code, with a search for lower electronic states (24 atoms): 14 s on one H200.", "ωB97M-V single point of a molecule in our DFT code, with a search for lower electronic states (24 atoms): 26 s on one H200.", "ωB97M-V single point in our DFT code, with a search for lower electronic states (92 atoms): 91 s on one H100.", "r²SCAN+rVV10 single point of a molecule in our DFT code, with a search for lower electronic states (28 atoms): 71 s on 16 vCPUs (AMD EPYC).", "rev-vdW-DF2 single point of a molecule in our DFT code, with a search for lower electronic states (28 atoms): 42 s on 16 vCPUs (AMD EPYC).", "RPBE single point of a molecule in our DFT code, with a search for lower electronic states (28 atoms): 46 s on 16 vCPUs (AMD EPYC).", "HSE06-D3(BJ) single point of a molecule in our DFT code, with a search for lower electronic states (28 atoms): 102 s on 16 vCPUs (Intel Xeon 6975P-C).", "ωB97M-V single point of a molecule in our DFT code, with a search for lower electronic states (28 atoms): 321 s on 16 vCPUs (AMD EPYC).", "HSE06-D3(BJ) single point of a molecule in our DFT code, with a search for lower electronic states, 2 runs (2 to 3 atoms): 17 to 20 s each on 8 vCPUs (AMD EPYC).", "ωB97M-V single point of a molecule in our DFT code, with a search for lower electronic states, 2 runs (2 to 3 atoms): 60 to 66 s each on 8 vCPUs (AMD EPYC).", "r²SCAN+rVV10 single point of the bulk crystal in our DFT code, with a search for lower electronic states (5 atoms): 5 s on 16 vCPUs (AMD EPYC).", "rev-vdW-DF2 single point of the bulk crystal in our DFT code, with a search for lower electronic states (5 atoms): 4 s on 16 vCPUs (AMD EPYC).", "RPBE single point of the bulk crystal in our DFT code, with a search for lower electronic states (5 atoms): 5 s on 16 vCPUs (AMD EPYC).", "HSE06-D3(BJ) single point of the bulk crystal in our DFT code, with a search for lower electronic states (5 atoms): 13 s on one H200.", "ωB97M-V single point of the bulk crystal in our DFT code, with a search for lower electronic states (5 atoms): 15 s on one H200."]}